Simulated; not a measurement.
{"formula": "C16H14N2O4Zn", "space_group": "P-1", "property": "refractive index and optical absorption", "method": {"name": "r²SCAN+rVV10 by independent particles, moved to HSE06's gap, without excitons, local fields, phonons or spin–orbit coupling", "program": "dft", "known_error": "In our tests on 54 crystals with direct gaps over 1.2 eV, it missed the refractive index measured below the gap by 3% on average, while Abbe numbers were about a quarter too high, and absorption near the edge was often only half the measured."}, "notes": ["Local fields, which are strong in a molecule or a molecular ion, would lower the index most along its bonds, and can halve the birefringence, though they hardly changed a carbonate's.", "Coordinates of k are in the reciprocal axes of the conventional cell.", "The remaining notes are on the crystal's structure and ground state.", "The gap in r²SCAN+rVV10 is typically 20 to 30% too narrow, by our tests."], "values": {"refractive_index_at_long_wavelengths": 1.68, "electronic_permittivity": 2.81, "refractive_index_at_589_nm": 1.71, "refractive_index_at_589_nm_by_polarisation": {"at 10° from b": 1.61, "at 19° from a": 1.68, "at 31° from c": 1.83}, "birefringence_at_long_wavelengths": 0.202, "birefringence_at_589_nm": 0.222, "abbe_number": 31, "onset_of_direct_absorption_at_1_per_μm_eV": 4.81, "onset_above_band_gap_eV": 0.31, "onset_of_direct_absorption_at_10_per_μm_eV": 5.5, "direct_absorption_at_589_nm_per_μm": 0, "efficiency_of_an_ideal_solar_cell_0.5_μm_thick_by_direct_absorption_percent": 0.0}, "structure": {"cell": {"a": 8.08, "b": 8.883, "c": 11.086, "alpha": 92.65, "beta": 106.83, "gamma": 95.98}, "sites": [["N", "2i", 0.1259, 0.2564, 0.1545], ["N", "2i", 0.1444, 0.5524, 0.316], ["H", "2i", 0.0676, 0.7908, 0.0138], ["H", "2i", 0.1254, 0.1115, 0.6043], ["H", "2i", 0.125, 0.0993, 0.8725], ["H", "2i", 0.1544, 0.518, 0.5012], ["H", "2i", 0.157, 0.6011, 0.1382], ["H", "2i", 0.333, 0.2949, 0.3169], ["H", "2i", 0.369, 0.7396, 0.5929], ["H", "2i", 0.3539, 0.1019, 0.4733], ["H", "2i", 0.3745, 0.8296, 0.2157], ["H", "2i", 0.415, 0.062, 0.8734], ["H", "2i", 0.4074, 0.8416, 0.0018], ["H", "2i", 0.4289, 0.0135, 0.6139], ["H", "2i", 0.4568, 0.5572, 0.1189], ["H", "2i", 0.4577, 0.814, 0.782], ["Zn", "2i", 0.0286, 0.6399, 0.7549], ["C", "2i", 0.0493, 0.0048, 0.5601], ["C", "2i", 0.0625, 0.8726, 0.6374], ["C", "2i", 0.0687, 0.2022, 0.0333], ["C", "2i", 0.1757, 0.1418, 0.9711], ["C", "2i", 0.2041, 0.591, 0.4407], ["C", "2i", 0.2056, 0.638, 0.2383], ["C", "2i", 0.2926, 0.2485, 0.2191], ["C", "2i", 0.3022, 0.543, 0.8667], ["C", "2i", 0.3268, 0.7155, 0.4913], ["C", "2i", 0.3279, 0.7645, 0.2823], ["C", "2i", 0.3497, 0.1358, 0.037], ["C", "2i", 0.393, 0.8053, 0.4119], ["C", "2i", 0.407, 0.188, 0.1647], ["C", "2i", 0.4692, 0.4919, 0.9371], ["C", "2i", 0.4694, 0.0618, 0.5364], ["C", "2i", 0.4745, 0.0766, 0.9756], ["O", "2i", 0.0429, 0.2478, 0.405], ["O", "2i", 0.1766, 0.8834, 0.7433], ["O", "2i", 0.2032, 0.5922, 0.9264], ["O", "2i", 0.2621, 0.54, 0.7477]], "relaxed_in": "r²SCAN+rVV10", "starting_structure": "a measured one from the Crystallography Open Database"}, "ground_state": {"method": "r²SCAN+rVV10", "program": "dft", "energy_above_hull_meV_per_atom": 189, "magnetic_order": "none"}, "notes_on_the_results": {"notes": ["Every transition is moved up by 1.40 eV, which makes the least direct gap 4.53 eV, as in HSE06. The band gap in HSE06 is 4.50 eV, and without phonons nothing is absorbed between the two.", "The transition across r²SCAN+rVV10's least direct gap, at the zone-boundary point k = (0.5, −0.5, 0), is forbidden or nearly so: its Kane energy 2|p|²/m is under 0.01 eV. The first transition at that point whose mean Kane energy is 1 eV or more lies 1.19 eV higher.", "Some polarisation reaches 1 per μm at 4.60 eV, and each has done so by 5.26 eV. But they don't all reach it at once until 5.41 eV.", "Up to 12 eV, the mean ε₂, smoothed by 0.1 eV, has peaks of 4.0 at 6.9 eV, 1.4 at 8.8 eV and 1.3 at 10.0 eV.", "The onsets share the error of HSE06's gap. In our tests on crystals other than halides to which it gave 4 to 6 eV, HSE06 missed 14 measured band gaps by 0.4 eV on average, nearly always too narrow, and 28 edges of absorption by as much, either way."]}, "run_times": {"this_property": ["HSE06 single point with band energies (74 atoms, 12 k-points, bands at 6 k-points): 42 s on 32 vCPUs (AMD EPYC).", "r²SCAN+rVV10 single point with independent-particle optics (74 atoms, 24 k-points, 12-point k-mesh for the optics, 305 bands, k·p interpolation between the k-points): 54 s on 16 vCPUs (AMD EPYC).", "r²SCAN+rVV10 single point with independent-particle optics (74 atoms, 24 k-points, 1 k-point for the optics, 104 empty bands): 55 s on 16 vCPUs (AMD EPYC).", "Together these used 51 vCPU-minutes."]}}